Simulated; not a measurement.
{"formula": "TlPbAcBr6", "space_group": "P4_2nm", "property": "orbital make-up of the electronic states", "method": {"name": "r²SCAN+rVV10, with Löwdin's projections of the states", "program": "our DFT code", "known_error": "In our tests on 61 crystals, our DFT code and VASP agreed within 0.05 eV on a centre and 1 point on a share nine times in ten, but another choice of orbitals often changes a share by 10 to 60% of itself, and typically moves a centre by 0.1 eV, or by 0.3 for an early metal's d and 0.7 for a metal's p."}, "notes": ["Our DFT code projects the states on free atoms' orbitals, made orthogonal by Löwdin's method, and our own script averages over energy, so counts and shares are approximate.", "A shell's centre is the mean energy of the middle 80% of its filled states, over all its element's atoms, and its marks are the means around their 10% and 90% points. Its count includes its share of the bonds, so a formally empty shell has one too.", "Energies are from the valence-band top, and states are counted down to −12 eV, or −17 for Tl 6s, Tl 6p, Pb 6s, Pb 6p, Ac 6d and Br 4p. A shell may have gaps between its marks, so its centre is a mean and needn't be a level. Weight in a distant band can pull a mark far out, and the centre too.", "The shares of the highest filled and the lowest empty state are means over any states that are degenerate with them. Those within 0.3 eV can differ, since a flatter band nearby can outweigh that state.", "The rest of the states lies in shells that aren't named, such as most elements' outer s, or in no orbital, as between the atoms. Most metals' empty p shells aren't projected on, so their neighbours' counts and shares take in part of that weight.", "The d shell of Ac is wide enough to take in part of the neighbours' states, so its weight in the filled states can be too high.", "The f shell of Ac is empty in the free atom, so its count is mixed in from other states, and its weight in the filled states depends much on the projection.", "These states are calculated without spin–orbit coupling, which would split Br 4p, Pb 6p and Tl 6p.", "The remaining notes are on the crystal's structure and ground state.", "Without spin–orbit coupling, the gap in r²SCAN+rVV10 of a halide of Tl or Pb is typically about 10% too narrow.", "With spin–orbit coupling a gap in r²SCAN+rVV10 is usually too narrow, so it needn't be nearer the real one than the gap without."], "values": {"filled_shells": {"Tl 6s": {"electrons_per_atom": 2.0, "centre_eV": -3.25, "lower_mark_eV": -4.5, "upper_mark_eV": -0.3}, "Tl 6p": {"electrons_per_atom": 0.8, "centre_eV": null, "lower_mark_eV": null, "upper_mark_eV": -1.5}, "Pb 6s": {"electrons_per_atom": 2.0, "centre_eV": -6.6, "lower_mark_eV": -7.7, "upper_mark_eV": -0.8}, "Pb 6p": {"electrons_per_atom": 1.3, "centre_eV": null, "lower_mark_eV": null, "upper_mark_eV": -2.1}, "Ac 6d": {"electrons_per_atom": 1.6, "centre_eV": null, "lower_mark_eV": null, "upper_mark_eV": -1.2}, "Ac 5f": {"electrons_per_atom": 0.4, "centre_eV": -1.5, "lower_mark_eV": -2.9, "upper_mark_eV": -0.7}, "Br 4p": {"electrons_per_atom": 5.4, "centre_eV": -1.74, "lower_mark_eV": -3.0, "upper_mark_eV": -0.9}}, "shares_within_0.3_eV_of_the_valence_band_top_percent": {"Br 4p": 64, "Tl 6s": 26, "Pb 6s": 4, "Ac 6d": 2, "Ac 5f": 1, "Pb 6p": 1, "the rest": 1}, "shares_within_0.3_eV_of_the_conduction_band_bottom_percent": {"Pb 6p": 51, "Ac 6d": 16, "Tl 6p": 11, "Br 4p": 7, "Ac 5f": 1, "the rest": 12}, "shares_of_the_highest_filled_state_percent": {"Br 4p": 65, "Tl 6s": 22, "Pb 6s": 9, "Ac 5f": 3, "the rest": 1}, "shares_of_the_lowest_empty_state_percent": {"Pb 6p": 44, "Ac 6d": 23, "Tl 6p": 12, "Br 4p": 6, "Ac 5f": 1, "Tl 6s": 1, "the rest": 13}}, "structure": {"cell": {"a": 7.252, "c": 14.027}, "sites": [["Tl", "2a", 0, 0, 0], ["Pb", "2a", 0, 0, 0.3337], ["Ac", "2a", 0, 0, 0.667], ["Br", "4c", 0.1873, 0.1873, 0.4984], ["Br", "4c", 0.206, 0.206, 0.8228], ["Br", "4c", 0.2053, 0.2053, 0.1774]], "relaxed_in": "r²SCAN+rVV10", "starting_structure": "a calculated one from the Alexandria database"}, "ground_state": {"method": "r²SCAN+rVV10", "program": "our DFT code", "energy_above_hull_meV_per_atom": 120, "magnetic_order": "none"}, "notes_on_the_results": {"notes": ["Part of Tl 6p lies far down, among the s bands, which pull its lower mark down to −14.3 eV, and can pull its centre too, which comes out at −4.22 eV, so neither is given as a value.", "Part of Pb 6p lies far down, among the s bands, which pull its lower mark down to −13.9 eV, and can pull its centre too, which comes out at −3.86 eV, so neither is given as a value.", "Part of Ac 6d lies far down, among the s bands, which pull its lower mark down to −14.0 eV, and can pull its centre too, which comes out at −3.90 eV, so neither is given as a value."]}, "run_times": {"this_property": ["Our DFT code, r²SCAN+rVV10 single point with density of states (18 atoms, 48 k-points, 256-point k-mesh for the density of states): 2.5 min on 16 vCPUs (Intel Xeon)."]}}